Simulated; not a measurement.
{"formula": "Sr2Ru3O10", "space_group": "P-1", "property": "magnetic ground state among collinear orders", "method": {"name": "r²SCAN", "program": "dft", "known_error": "On insulators without a U in our tests, it told rightly whether a magnet has a net moment or is an antiferromagnet in 124 of 135, missed measured ordered moments by 0.4 μB on average, and gave an order to 9 of 22 that really have none."}, "notes": ["The moments are spins alone, and a site's is that within a sphere whose radius is about 0.4 of its atom's shortest bond. That holds only a third to three quarters of a 4d or 5d ion's spin.", "A label such as Ru2 counts that element's sites, in the structure's order."], "caution": "Some of these results are doubtful; see the notes after them.", "values": {"magnetic_order": "antiferromagnetic", "kind_of_order_is_decided_in_this_method": true, "net_moment_μB_per_formula_unit": 0.0, "site_moments_μB": {"Ru2": [1.45, -1.45], "O5": [0.26, -0.26], "O3": [0.08, -0.08], "O4": [0.08, -0.08]}, "list_of_orders": [{"order": "spins opposed in all of the Ru–Ru pairs at 2.71 Å, all at 3.01 Å, all at 5.57 Å and all at 6.49 Å", "energy_meV_per_magnetic_atom": -208}, {"order": "spins opposed in all of the Ru–Ru pairs at 2.71 Å, all at 3.01 Å, none at 5.57 Å and all at 6.49 Å", "energy_meV_per_magnetic_atom": -194}, {"order": "spins opposed in all of the Ru–Ru pairs at 2.71 Å, all at 3.01 Å, all at 5.57 Å and none at 6.49 Å", "energy_meV_per_magnetic_atom": -191}, {"order": "the ground state's order (spins opposed in all of the Ru–Ru pairs at 2.71 Å, none at 3.01 Å, half at 5.57 Å and all at 6.49 Å)", "energy_meV_per_magnetic_atom": -154}, {"order": "parallel spins on Ru with the smaller Ru opposed (0.3 to 0.9 μB on Ru)", "energy_meV_per_magnetic_atom": 0}]}, "structure": {"cell": {"a": 5.873, "b": 6.193, "c": 6.404, "alpha": 75.56, "beta": 89.77, "gamma": 62.87}, "sites": [["Sr", "2i", 0.3208, 0.3408, 0.8522], ["Ru", "1a", 0, 0, 0], ["Ru", "2i", 0.2526, 0.9964, 0.5002], ["O", "2i", 0.1112, 0.7607, 0.5566], ["O", "2i", 0.1434, 0.6638, 0.0792], ["O", "2i", 0.259, 0.9994, 0.1972], ["O", "2i", 0.2714, 0.974, 0.8086], ["O", "2i", 0.3807, 0.2419, 0.4621]], "relaxed_in": "r²SCAN", "starting_structure": "a calculated one from the Materials Project"}, "ground_state": {"method": "r²SCAN", "program": "dft", "energy_above_hull_meV_per_atom": 80}, "notes_on_the_results": {"notes": ["By their coarse meshes of k-points, the list's energies can be several meV off.", "The crystal's relaxation began in space group C2/m with 15 atoms in the primitive cell, and didn't keep that symmetry.", "Spins are parallel out to 2.93 Å, and opposed in all of the Ru2–Ru2 pairs at 2.95 Å. The spins form (111) layers 2.1 Å apart, two up and two down.", "This is the lowest state found from 23 collinear starts. The list's distances and energies, per magnetic atom, are from rougher runs with fewer k-points, on one structure from earlier in the search, far from the final one. With the two compared states relaxed and with the full k-points, this state lies 99 meV per magnetic atom below the state that parallel spins led to. The order that is lowest in the list ends 2.2 meV per magnetic atom above this one. Some spins of a parallel start turned over by themselves, so there is no relaxed parallel state to compare with. The list leaves out further states, from −48 up. In the list, the states at −194, −191 and 0 are metals. The atoms that count as magnetic here are 2/3 of the Ru.", "Without a U, the gap in r²SCAN of a compound with moments on an open d shell can be several times too narrow.", "The ground state leaves out spin–orbit coupling, which is strong on Ru, and can change or remove the moments, and with them the order and any gap."]}}